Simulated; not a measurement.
{"property": "capture of carriers at a defect's level", "host": "α-quartz SiO₂", "formula": "SiO2", "space_group": "P3_221", "defect": "Ga on a site of Si next to Sn on a site of Si", "symbol": "Ga_Si–Sn_Si", "level": "(+1/0)", "series": ["Capture at the levels of Ga_Si–Sn_Si in α-quartz SiO₂", "Capture at the (+1/0) level of Ga_Si in α-quartz SiO₂, alone and with a neighbouring defect", "Capture at the (+1/0) level of Sn_Si in α-quartz SiO₂, alone and with a neighbouring defect"], "method": "Every value is calculated by DFT, and not measured, in our plane-wave PAW DFT code. Each is under its method's name: the screened hybrid HSE06; DD-r²SCAN, which is r²SCAN with a share of 1/ε∞ = 0.417 of unscreened exact exchange; the middle-range hybrid HISS; or plain r²SCAN, whose gap is too narrow. The cell has 144 sites, on r²SCAN's lattice, with one mean-value k-point and smooth cutoffs centred on 510 eV (HSE06 and HISS) and 540 eV (DD-r²SCAN and r²SCAN). Each charge's start came from a search of many sites, shapes and spins in r²SCAN and HSE06, on an earlier build. HSE06 relaxed those starts. To find two states that a downhill path joins, one charge's structure is then given the other charge and relaxed. Each method relaxed both states at those spins, and followed each along the line through the minima, with closed shells kept unpolarised. Lower electronic states were searched for at both minima's structures, and not at the other points. The points take a looser SCF tolerance than the default, which moved a test's energy by under 0.2 meV. Where the carrier leaves its orbital on the defect, the difference of the two curves is extended as a straight line. Levels have Kumagai and Oba's correction (Phys. Rev. B 89, 195205), and count from that method's own band edges. The ions beyond the cell are added, as a second vibration that a point charge displaces, to the relaxation energies, Huang–Rhys factors, light, barriers and cross-sections. Cross-sections follow Alkauskas, Yan and Van de Walle (Phys. Rev. B 90, 075202), on each method's anharmonic curves. All take HSE06's electron–phonon coupling with the bands within 26 meV of the edge, uncorrected for the cell's charge, and a point charge's Sommerfeld factor at HSE06's harmonic mean mass. That analysis is by our own code. There is no spin–orbit coupling, dispersion term, vibrational entropy or narrowing of the gap by vibrations.", "lab_check": {"result": "This kind missed most of the marks that were set before it was compared with measurements. Only its levels passed. The figures are HSE06's, mostly for Si, Ge and GaN, and no gate oxide or silicon nitride was checked.", "levels": "Passed in HSE06 and DD-r²SCAN, and missed in the other two. 55 of 57 were found, and missed by 0.13 eV on average (10% of the gap), and by up to 0.67. DD-r²SCAN's missed by 0.13, HISS's by 0.18 and r²SCAN's by 0.28. Differences within a host missed by 0.14 eV, which is 90% of their mean size, though those over 0.2 eV had the right sign in 93% of pairs. The only three in oxides (Ga₂O₃ and ZnO) were all about 0.4 eV too shallow (34 to 71% of their depth). HSE06's gaps of GaN and AlN are 8% too narrow, and the other hybrids' 5 to 16% too wide. Oxides' gaps may be further off.", "relaxation_energies": "Missed. 20 were too large by 0.17 eV on average (53% of the measured mean), as an offset and not a factor, and the other hybrids' were larger still. In GaN about 0.07 eV of that comes from how the measured ones are defined. Changes within a host were good to 28%, and those over 0.1 eV had the right sign in 96% of pairs. Ten phonon energies were 37% too low, largely as they leave out the ions beyond the cell.", "light": "Missed. All 16 energies were too low, by 0.45 eV on average (17%; DD-r²SCAN's missed by 12% and HISS's by 11%) and by up to 1.3 in ZnO, though changes over 0.2 eV within a host all had the right sign. Ten widths in GaN were within 11% on average, but their order was unreliable.", "cross_sections": "Missed badly. 30 of 44 got a value. The 16 that release under three times their relaxation energy were off by a median factor of 10, and by up to 10⁵. The other 14 were off by a median factor of about 6,000, and by up to 10¹⁰ or more, nearly all too low, as were all 7 at attractive centres.", "barriers": "Missed. The cross-sections' own had a value for only 11, which missed by 0.02 eV on average, or as much as their size. Of the 16 classical barriers on the curves, 8 were under 0.1 eV, and the rest were 0.12 to 2.3 eV. So a high barrier or a small cross-section here doesn't show that the real capture is slow."}, "known_error": "A random sample, of 69 levels of 25 defects, was repeated in HSE06 in a cell about twice as large, at one k-point. In gaps over 2 eV the levels moved by 0.3% of the gap on average, the relaxation energies by 1.5% of their mean and the barriers by 5% of theirs. In narrower gaps those were 1.3%, 7% and 27%, the last mostly in a few cases. Cross-sections typically moved under twofold, but at worst by over 10⁵ (in Ge). By the later, fuller set of those repeats, about one in nine distances between the minima, and one in seven Huang–Rhys factors, moved by 10% or more. Searching 26 crossings in all coordinates changed their barriers by about 20% of their mean, and lowered 5 by over 0.1 eV. In a small cell, VASP's HSE06 repeated 172 sums of the two relaxation energies to 0.3% of their mean in the wider gaps, and to 0.5% in the narrower. In one more it ended in another electronic state, and was 55% higher. A barrier that rests on an extended curve is rough. Searching 61 defects again, with three times the random moves, found a lower state at 7 of their 183 stable charges (4%).", "definitions": "Q is the mass-weighted distance along the straight line from the higher charge's minimum (x = 0) to the lower's (x = 1). A charge's relaxation energy is its energy at the other's structure above its own minimum. Its phonon energy is from the cell's curvature along Q about that minimum, and its Huang–Rhys factor counts the phonons in its relaxation. A barrier on the curves is the least classical energy at which the two states meet, with the carrier at its band's edge. Tunnelling or a crossing off the line can make a real activation energy far lower, and a repulsive centre's field adds to it. Marcus's is (released − λ)²/4λ, for the mean relaxation energy λ, where the two are within twofold. A capture is inverted if it releases more than the final charge's relaxation energy. Light's energies are vertical ones, between the level and that band's edge. They're given where they lie in the gap and both charges keep the carrier on the defect, and don't show that it glows. A width is at half height, for a Gaussian. It takes one vibration along the line for all those in the cell, and so is narrower than they would give wherever soft and stiff ones both take part. A cross-section is for direct capture by many phonons alone, into one final structure, and is the coefficient over √(3kT/m), with the density-of-states mass. It leaves out capture through excited or hydrogen-like states, other vibrations, Auger capture and light, so a real one can be far larger. The carrier is taken to be in its band, though many oxides trap holes by themselves. A host's atom between the sites, with an empty site beside it, has sometimes just swung aside by about 1 Å, with its bonds whole. A small v is a vacancy.", "notes_with_values_in_HSE06_unless_they_name_another_method": ["Some of these results are doubtful; see the notes after them."], "band_gap_eV": {"HSE06": 7.82, "DD-r²SCAN": 10.58, "HISS": 8.97, "r²SCAN": 6.61}, "level_above_valence_band_eV": {"HSE06": 0.14, "DD-r²SCAN": 1.83, "HISS": 0.7}, "distance_between_the_minima_u½Å": {"HSE06": 2.65, "DD-r²SCAN": 3.15, "HISS": 3.07}, "longest_move_of_an_atom_Å": {"HSE06": 0.18, "DD-r²SCAN": 0.22, "HISS": 0.21}, "part_of_each_relaxation_energy_from_ions_beyond_the_cell_eV": 0.33, "states": [{"charge": 1, "net_spin_μB": 2, "structure_in_HSE06": "One Sn lies on a 4-fold site of Si, with 4 O at 1.89 to 2.03 Å. One Ga lies 0.38 Å from a 4-fold site of Si, with 4 O at 1.74 to 1.95 Å. Those two atoms are 3.51 Å apart.", "relaxation_is_a_rough_one_from_an_extended_curve_in": "HSE06 and HISS", "relaxation_energy_eV": {"HSE06": 0.9, "DD-r²SCAN": 1.47, "HISS": 1.34}, "phonon_energy_meV": {"HSE06": 27, "DD-r²SCAN": 30, "HISS": 30}, "Huang_Rhys_factor": {"HSE06": 23.0, "DD-r²SCAN": 41.0, "HISS": 37.0}}, {"charge": 0, "net_spin_μB": 1, "structure_in_HSE06": "One Sn lies on a 4-fold site of Si, with 4 O at 1.89 to 2.00 Å. One Ga lies 0.45 Å from a 4-fold site of Si, with 4 O at 1.76 to 1.98 Å. Those two atoms are 3.49 Å apart.", "relaxation_energy_eV": {"HSE06": 1.16, "DD-r²SCAN": 1.7, "HISS": 1.62}, "phonon_energy_meV": {"HSE06": 36, "DD-r²SCAN": 37, "HISS": 37}, "Huang_Rhys_factor": {"HSE06": 26.0, "DD-r²SCAN": 39.0, "HISS": 37.0}}], "electron_capture": {"reaction": "Ga_Si–Sn_Si(+1) + e⁻ → Ga_Si–Sn_Si(0)", "centre": "attractive", "energy_released_eV": {"HSE06": 7.68, "DD-r²SCAN": 8.75, "HISS": 8.27}, "barrier_rests_on_an_extended_curve_in": "HSE06, DD-r²SCAN and HISS", "barrier_on_the_curves_eV": {"HSE06": "over 2.5", "DD-r²SCAN": "over 2.5", "HISS": "over 2.5"}, "Marcus's_barrier_eV": {"HSE06": "over 2.5", "DD-r²SCAN": "over 2.5", "HISS": "over 2.5"}, "emitted_light_eV": {"HSE06": 6.52, "DD-r²SCAN": 7.06, "HISS": 6.66}, "its_width_at_0_K_eV": {"HSE06": 0.58, "DD-r²SCAN": 0.68, "HISS": 0.66}, "absorbed_light_that_frees_the_carrier_eV": {"DD-r²SCAN": 10.22}, "doubts_on_the_cross_section": "In HSE06 the capture releases over three times its relaxation energy, where one vibration gives far too little, and other routes usually take over. The coupling along the line is very weak, as it is where symmetry forbids it, so other vibrations, or a band just past the edge, may carry the capture. An attractive centre often captures much faster through its hydrogen-like states.", "direct_multiphonon_cross_section_at_300_K_cm²": {"HSE06": "under 1e-24", "DD-r²SCAN": "under 1e-24", "HISS": "under 1e-24"}, "in_HSE06": {"coupling_eV_per_u½Å": 0.0017, "coupling_taken_at": "Ga_Si–Sn_Si(+1)", "Sommerfeld_factor_at_300_K": 25.0}}, "hole_capture": {"reaction": "Ga_Si–Sn_Si(0) + h⁺ → Ga_Si–Sn_Si(+1)", "centre": "neutral", "energy_released_eV": {"HSE06": 0.14, "DD-r²SCAN": 1.83, "HISS": 0.7}, "barrier_rests_on_an_extended_curve_in": "HSE06, DD-r²SCAN and HISS", "barrier_on_the_curves_eV": {"DD-r²SCAN": 0.03, "HISS": 0.09}, "Marcus's_barrier_eV": {"HSE06": 0.19, "DD-r²SCAN": 0.01, "HISS": 0.1}, "emitted_light_eV": {"DD-r²SCAN": 0.36}, "absorbed_light_that_frees_the_carrier_eV": {"HSE06": 1.3, "DD-r²SCAN": 3.52, "HISS": 2.32}, "doubts_on_the_cross_section": "A value over 1.0e-14 cm² passes what s-wave scattering allows at 300 K, so it only shows that the capture is very fast.", "direct_multiphonon_cross_section_at_300_K_cm²": {"HSE06": 3.5e-17, "DD-r²SCAN": 1.3e-14, "HISS": 1.3e-15}, "its_range_among_the_hybrids_in_decades": 2.6, "in_HSE06": {"coupling_eV_per_u½Å": 0.024, "coupling_taken_at": "Ga_Si–Sn_Si(+1)", "Sommerfeld_factor_at_300_K": 1.0, "coefficient_at_300_K_cm³_per_s": 2e-10, "cross_section_cm²": {"150 K": 3.1e-18, "450 K": 1.1e-16}, "its_activation_energy_near_300_K_eV": 0.08}}, "agreement_between_methods": {"the_level_lies": {"in the gap's lower half": "HSE06, DD-r²SCAN and HISS"}, "the_lower_barrier_on_the_curves_is": {"the hole's": "HSE06, DD-r²SCAN and HISS"}, "the_electron's_capture_is": {"inverted": "HSE06, DD-r²SCAN and HISS"}, "the_hole's_capture_is": {"not inverted": "HSE06 and HISS", "inverted": "DD-r²SCAN"}, "range_of_λ_among_the_hybrids_as_percent_of_its_mean": 40}, "atoms_in_HSE06": {"orbital_that_takes_the_carrier": "By Löwdin's projections at x = 0.5 and one k-point, which can make like atoms differ, it has 52% on O6 (mostly p), 10% on O10 (mostly p), 10% on O9 (mostly p) and 6% on O2 (mostly p), and 9% on the half of the atoms that is furthest from the defect.", "bonds_and_near_distances_that_change_most_Å_from_+1_to_0": ["O6–Ga1 1.898 → 1.756", "Si1–O6 1.696 → 1.593", "O7–Ga1 1.947 → 1.984", "O8–Si1 1.581 → 1.618", "Si2–O10 1.634 → 1.601", "O2–Ga1 1.745 → 1.778"], "columns": "atom | place at x = 0, in Å from the defect's middle | move to x = 1, in Å | moments at x = 0 and 1, in μB | Bader charges likewise", "nearest_atoms": ["Sn1 | -1.37 0.27 -1.07 | 0.09 0.01 0.07 | 0.02 0.02 | 2.59 2.59", "Ga1 | 1.37 -0.27 1.07 | 0.13 -0.02 -0.04 | 0.03 0.01 | 2.03 2.04", "O1 | 0.47 -1.74 1.31 | -0.09 0.09 -0.05 | 0.00 0.00 | -1.49 -1.52", "O2 | 1.26 1.09 2.16 | -0.01 -0.05 0.03 | 0.07 0.06 | -1.45 -1.48", "O3 | -1.27 -1.04 -2.42 | 0.03 0.02 0.04 | 0.02 0.01 | -1.45 -1.47", "O4 | -1.79 2.00 -1.70 | -0.03 -0.04 0.01 | 0.00 0.00 | -1.45 -1.47", "O5 | -2.31 -0.38 0.45 | -0.02 -0.01 -0.01 | 0.00 0.00 | -1.45 -1.46", "O6 | 2.99 -0.54 0.12 | 0.00 -0.01 0.01 | 0.74 0.02 | -0.93 -1.51", "O7 | 0.55 0.58 -0.49 | 0.02 0.15 0.09 | 0.87 0.85 | -0.70 -0.70", "Si1 | 3.85 0.23 -1.13 | -0.05 -0.07 0.08 | 0.02 0.00 | 3.33 3.34", "O8 | 3.17 1.55 -1.66 | 0.00 -0.02 0.05 | 0.00 0.00 | -1.67 -1.67", "O9 | 5.19 0.51 -0.32 | 0.09 -0.05 -0.14 | 0.09 0.00 | -1.60 -1.67", "O10 | 3.83 -0.93 -2.22 | 0.03 0.06 -0.08 | 0.07 0.00 | -1.62 -1.68", "Si2 | 4.74 -2.13 -2.86 | 0.00 0.05 -0.02 | 0.00 0.00 | 3.35 3.35"]}, "curves_in_HSE06": {"columns": "x | Q in u½Å | the cell's energy in eV above its own minimum, of Ga_Si–Sn_Si(+1) | of Ga_Si–Sn_Si(0). Brackets mark a point that the curve leaves out, as one charge's electrons are changing their state there or before it, and a dash one that wasn't obtained.", "points": ["-1.93 | -5.12 | 2.606 | –", "-1.43 | -3.78 | 1.404 | –", "-0.94 | -2.50 | 0.605 | (2.307)", "-0.49 | -1.30 | 0.160 | 1.537", "0.00 | 0.00 | 0.000 | 0.825", "0.25 | 0.66 | 0.038 | 0.505", "0.50 | 1.33 | 0.135 | 0.241", "0.75 | 1.99 | (0.244) | 0.064", "1.00 | 2.65 | (0.339) | 0.000", "1.38 | 3.65 | (0.561) | 0.162", "1.71 | 4.54 | – | 0.621", "2.05 | 5.43 | – | 1.420", "2.39 | 6.33 | – | 2.622"]}, "host_crystal": {"primitive_cell_Å": ["4.9192 0.0000 0.0000", "-2.4596 4.2602 0.0000", "0.0000 0.0000 5.4160"], "supercell_matrix": [[-2, 1, 0], [-2, -3, 0], [2, 1, 2]], "nearest_image_Å": 13, "means_over_directions_in_r²SCAN": {"optical_permittivity": 2.4, "static_permittivity": 4.5, "mean_longitudinal_optical_phonon_meV": 124}, "masses_of_one_band_and_valley_in_HSE06": {"electron": {"density_of_states": 0.49, "harmonic_mean": 0.49}, "hole": {"density_of_states": 4.2, "harmonic_mean": 3.0}}}, "notes_on_the_results": {"notes_with_values_in_HSE06_unless_they_name_another_method": ["This Ga_Si–Sn_Si(+1) lies 0.04 eV above the lowest that was found at that charge. The level between the two charges' lowest states is at 0.18 eV from the valence band's edge.", "The search for starts, in HSE06 or r²SCAN, met a state well under its own lowest Ga_Si–Sn_Si(+1), at this charge or another, in which the host had rearranged further or another defect had formed. That state wasn't taken as a start.", "When the lowest Ga_Si–Sn_Si(+1) was given an electron, it relaxed to a state 0.12 eV above the lowest Ga_Si–Sn_Si(0).", "In HSE06 the carrier moves to other atoms on the way to the conduction band, and the curves follow it. Its first orbital might give a lower barrier.", "In r²SCAN a carrier spread over the cell on relaxing, so there are no values.", "A level that involves a strongly relaxed state can depend on the cell. "]}, "run_times": ["HSE06 relaxation and search for lower electronic states in our DFT code, 4 runs (144 atoms): 23 to 40 s each on one H100.", "HSE06 in our DFT code: both charges' relaxations, the points of both curves, and the searches for lower electronic states (144 atoms): 173 s on one H100.", "HSE06 relaxation of the perfect supercell, and band edges in the primitive cell, in our DFT code (144 atoms): 15 s on one H200.", "HSE06 electron–phonon couplings with the band edges in our DFT code (144 atoms): 92 s on one H100.", "DD-r²SCAN in our DFT code: both charges' relaxations, the points of both curves, and the searches for lower electronic states (144 atoms): 291 s on one H100.", "DD-r²SCAN relaxation of the perfect supercell, and band edges in the primitive cell, in our DFT code (144 atoms): 14 s on one H200.", "HISS in our DFT code: both charges' relaxations, the points of both curves, and the searches for lower electronic states (144 atoms): 259 s on one H100.", "HISS relaxation of the perfect supercell, and band edges in the primitive cell, in our DFT code (144 atoms): 24 s on one H200.", "r²SCAN in our DFT code: both charges' relaxations, the points of both curves, and the searches for lower electronic states (144 atoms): 795 s on 32 vCPUs (AMD EPYC 9755).", "r²SCAN relaxation of the perfect supercell, and band edges in the primitive cell, in our DFT code (144 atoms): 10 s on 32 vCPUs (AMD EPYC)."]}